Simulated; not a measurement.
{"formula": "ScTa2Fe3", "space_group": "P4/mmm", "property": "magnetic moments under pressure", "method": {"name": "r²SCAN, from cells of slightly less and more volume with the shape and atoms relaxed, at 0 K", "program": "dft", "known_error": "In our tests of r²SCAN on three strongly magnetic metals, the net moment's fall with pressure was within 12% of the measured one in two of them, but three times too small in YFe₂, and in 29 crystals whose d ln m/d ln V was 1 or more, another meta-GGA found no magnetic order in half, and typically differed by a factor of two in the rest."}, "notes": ["The values leave out spin–orbit coupling.", "The remaining notes are on the crystal's structure and ground state.", "r²SCAN puts the magnetic metals Cr, Fe and Co too low in energy beside many of their compounds, so one that has been made can seem unstable, most of all where that element is among its competing phases.", "r²SCAN can give a metal moments that are too large, or that the real one lacks, and can choose the wrong order."], "caution": "The crystal's structure or ground state is in some doubt; see the notes after the results.", "structure": {"cell": {"a": 3.055, "c": 9.435}, "sites": [["Sc", "1a", 0, 0, 0], ["Ta", "2g", 0, 0, 0.3338], ["Fe", "1d", 0.5, 0.5, 0.5], ["Fe", "2h", 0.5, 0.5, 0.1868]], "relaxed_in": "r²SCAN", "starting_structure": "a calculated one from the Alexandria database"}, "values": {"log_moment_slope_with_log_volume": 2.51, "hydrostatic_bulk_modulus_GPa": 158}, "ground_state": {"method": "r²SCAN", "program": "dft", "energy_above_hull_meV_per_atom": 75, "magnetic_order": "antiferromagnetic"}, "notes_on_the_results": {"notes": ["With 2% less and more volume (steps of 0.02 in ln V), and the shape and atoms relaxed, in the same magnetic order, the pressure changes by +3.28 and −3.02 GPa, which is a bulk modulus of 158 GPa. Each 1% of volume changes a by 0.29% and c by 0.42%.", "The integral of the spin density's size, which is 0.82 μB per atom, changes by −4.98% when squeezed and by +5.05% when stretched, so d ln m/d ln V is 2.51.", "The remaining notes are on the crystal's structure and ground state.", "In its magnetic order, a distortion strains the crystal by up to 1.0%, which is averaged out in the structure that is given."]}, "run_times": {"this_property": ["r²SCAN relaxation in a fixed cell, 6 runs (12 atoms, 520 k-points, spin-polarised): from 32 s (1 step) to 68 s (4 steps) on 16 vCPUs (AMD EPYC), summing to 5.6 min."]}}